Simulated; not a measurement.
{"formula": "CsCl", "space_group": "Pm-3m", "property": "the electronic and static permittivities, Born charges and optical vibrations at Γ", "method": {"name": "the dielectric response, starting from the crystal as relaxed in r²SCAN", "program": "our DFT code", "run_in": "r²SCAN", "as_run": ["Our DFT code calculated the response to a field and the vibrations at Γ by perturbation theory in r²SCAN, for the relaxed crystal."], "by_quantity": ["birefringence: r²SCAN, of the electrons alone, at long wavelengths; in size", "refractive index: r²SCAN, of the electrons alone, at long wavelengths"], "in_general": "Perturbation theory gives the electronic permittivity and, except in most magnets, the Born charges. Where it can't take the ground state's functional, another stands in. Harmonic vibrations give the ions' part. Against measurements, r²SCAN's electronic permittivity was typically 5% off (HSE06's 2%), at worst 31% high or 66% low, and the top frequency 3%. Across 120 crystals, r²SCAN's static permittivity was typically 4% off below 20, and 21% above. Our DFT code gives the electrons' response and force constants. A repeat uses VASP. Our own scripts take slopes where runs give only forces or Berry phases, impose symmetry and sum rules, find the modes, and apply Gonze and Lee's formulas."}, "notes": ["Our DFT code calculated the response to a field and the vibrations at Γ by perturbation theory in r²SCAN, for the relaxed crystal."], "values": {"electronic_permittivity": 2.7, "static_permittivity": 7.4, "refractive_index": 1.643, "birefringence": 0, "lowest_optical_vibration_at_Γ_in_cm⁻¹": 95, "highest_vibration_at_Γ_without_the_longitudinal_shift_in_cm⁻¹": 95, "highest_vibration_at_Γ_with_the_longitudinal_shift_in_cm⁻¹": 157}, "structure": {"cell": {"a": 4.14}, "sites": [["Cs", "1a", 0, 0, 0], ["Cl", "1b", 0.5, 0.5, 0.5]], "relaxed_in": "r²SCAN", "starting_structure": "a measured one from the Crystallography Open Database"}, "notes_on_the_results": {"notes": ["Electronic permittivity ε∞, with the ions held: 2.70. Well below the gap and above the vibrations, the mean gives a refractive index of 1.643.", "Born charges in e, as means over directions: Cs +1.31, Cl −1.31.", "Static permittivity, with the ions free and the cell held: 7.43. The ions' part comes from the vibration at 95 cm⁻¹, whose kinetic energy is 79% Cl and 21% Cs.", "Optical vibrations at Γ, without the longitudinal shift, in cm⁻¹: 95* (×3). Those marked * are infrared-active. With the field that a long polar wave brings, the highest frequency in any direction is 157 cm⁻¹."]}, "run_times": {"this_calculation": ["Our DFT code, r²SCAN DFPT Γ-point phonons, permittivity and Born charges with their ground state (2 atoms, 128 k-points, 128-point k-mesh for the field's response in a reduced basis): 40 s on 4 vCPUs (Intel Xeon)."]}}